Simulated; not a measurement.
{"formula": "LiCrV2O7", "space_group": "C2", "property": "magnetic ordering temperature, exchange couplings and magnons", "method": {"name": "r²SCAN+U (U = 1 eV on Cr and 1 eV on V) fit to collinear orders' energies, with a classical Monte Carlo", "program": "The DFT code and UppASD 6.0.2", "known_error": "On oxides and fluorides with a U it was mostly too low, and came within a quarter of the measured ordering temperature for 7 of 9 in our first test but only 1 of 11 in a second, where it gave 0.1 to 2 times the measured one, and it was far too high for a ferromagnetic iodide."}, "notes": ["These values belong to the calculated collinear order, which may well not be the real one, and another order would have others.", "The couplings are from the energies of collinear orders, with the relaxed crystal held. 10 runs were made, in cells of up to 22 atoms. The k-meshes have 36 to 45 points.", "The model leaves out anisotropy, which can hold a collinear order against a small gain.", "The Curie–Weiss temperature is much rougher than an ordering temperature, and can have the wrong sign where couplings compete.", "A coupling's neighbours are the number of such pairs that an atom of its first site has, on average.", "With the same couplings, quantum spins S would have mean-field and Curie–Weiss temperatures (S + 1)/S times as large as these classical ones.", "With a U the couplings and magnons may still be too strong. Classical spins order too low, which can hide that in the temperature.", "The remaining notes are on the crystal's structure and ground state.", "In our tests on oxides, the gap in r²SCAN with a U missed measured ones by 0.5 eV on average, and was about as often too wide as too narrow.", "r²SCAN+U can choose the wrong magnetic order, or give one to a crystal that really has none."], "caution": "Some of these results are doubtful; see the notes after them.", "values": {"curie_temperature_K": null, "mean_field_temperature_K": null, "curie_weiss_temperature_K": 7.7, "model_keeps_the_order": false, "magnon_bandwidth_meV": null, "mean_spins_with_what_they_induce_μB": {"Cr": 3.0}, "chief_couplings": [{"pair": "Cr–Cr", "distance_Å": 4.8, "neighbours": 2, "J_meV": 0.26}, {"pair": "Cr–Cr", "distance_Å": 5.31, "neighbours": 4, "J_meV": -0.19}, {"pair": "Cr–Cr", "distance_Å": 6.53, "neighbours": 4, "J_meV": 0.56}, {"pair": "Cr–Cr", "distance_Å": 6.92, "neighbours": 2, "J_meV": -0.04}, {"pair": "Cr–Cr", "distance_Å": 7.33, "neighbours": 2, "J_meV": 0.05}]}, "structure": {"cell": {"a": 6.917, "b": 8.048, "c": 4.798, "beta": 104.94}, "sites": [["Li", "2a", 0, 0, 0], ["Cr", "2a", 0, 0.3684, 0], ["V", "4c", 0.2089, 0.7234, 0.4111], ["O", "2b", 0, 0.8172, 0.5], ["O", "4c", 0.1094, 0.191, 0.275], ["O", "4c", 0.1383, 0.5378, 0.2674], ["O", "4c", 0.2382, 0.354, 0.8401]], "relaxed_in": "r²SCAN+U (U = 1 eV on Cr and 1 eV on V)", "starting_structure": "a calculated one from the Open Quantum Materials Database"}, "ground_state": {"method": "r²SCAN+U", "program": "dft", "energy_above_hull_meV_per_atom": 0, "magnetic_order": "ferromagnetic", "kind_of_order_is_decided_in_this_method": false}, "notes_on_the_results": {"notes": ["They are fitted to E = −Σ J e·e over pairs of unit vectors, so a positive J favours parallel spins. There are 5 couplings, out to 7.3 Å, which take in those of longer bonds. They have as many terms as there are energies, so nothing tests the fit. One of the orders lies 0.15 meV per spin below the calculated order.", "All of one atom's couplings add up to: Cr +2.00 meV.", "Cooled in UppASD, the model ends in a spiral with a period of about 10 Å, 0.19 meV per spin below this order. That gain is 16.2% of the cooled state's energy. In that state the Cr–Cr pairs at 4.80 Å that are parallel in this order have a mean cosine of −0.22, and the Cr–Cr pairs at 5.31 Å that are parallel in this order have a mean cosine of −0.38.", "In a classical Monte Carlo (UppASD) the cooled state orders at 5.4 K, against 9.1 K in mean field. Since that state isn't the collinear order that was calculated, neither of its temperatures is given as a value.", "The remaining notes are on the crystal's structure and ground state.", "The magnetic order is undecided, since the lowest states are too close to rank with confidence.", "The gap depends on the order: in r²SCAN+U and on the same k-points, another state, with opposed spins and no net moment, has a gap that is 0.38 eV wider."]}, "run_times": {"this_property": ["r²SCAN+U single point, 6 runs (22 atoms, spin-polarised): from 39 s (45 k-points) to 51 s (40 k-points) on 4 vCPUs (Intel Xeon), summing to 4.6 min.", "r²SCAN+U single point, 4 runs (22 atoms, 40 k-points, spin-polarised): 14 to 26 s each on 16 vCPUs (Intel Xeon), summing to 83 s.", "UppASD, classical Heisenberg Monte Carlo temperature scan with the model's ground state (1 spin and 7 couplings per cell, supercells of some thousands of spins): 2.2 min on 16 vCPUs (AMD EPYC).", "Together these used 75 vCPU-minutes."]}}